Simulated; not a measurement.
{"formula": "CaAg2IrF8", "space_group": "P2/m", "property": "magnetic moments under pressure", "method": {"name": "r²SCAN, from cells of slightly less and more volume with the shape and atoms relaxed, at 0 K", "program": "dft", "known_error": "In our tests of r²SCAN on three strongly magnetic metals, the net moment's fall with pressure was within 12% of the measured one in two of them, but three times too small in YFe₂, and in 29 crystals whose d ln m/d ln V was 1 or more, another meta-GGA found no magnetic order in half, and typically differed by a factor of two in the rest."}, "notes": ["The values leave out spin–orbit coupling.", "The remaining notes are on the crystal's structure and ground state.", "Without a U, r²SCAN can turn an insulating oxide or halide with moments into a metal.", "The magnetic orders were compared without spin–orbit coupling, which is strong on Ir, and can change which is lowest.", "r²SCAN can give a metal moments that are too large, or that the real one lacks, and can choose the wrong order."], "caution": "The crystal's structure or ground state is in some doubt; see the notes after the results.", "structure": {"cell": {"a": 4.174, "b": 7.189, "c": 5.612, "beta": 96.53}, "sites": [["Ag", "2i", 0, 0.2502, 0], ["Ca", "1g", 0.5, 0, 0.5], ["Ir", "1h", 0.5, 0.5, 0.5], ["F", "2m", 0.0252, 0, 0.2651], ["F", "2n", 0.1004, 0.5, 0.2867], ["F", "4o", 0.4205, 0.2855, 0.7083]], "relaxed_in": "r²SCAN", "starting_structure": "a calculated one from the Alexandria database"}, "values": {"log_moment_slope_with_log_volume": 0.05, "hydrostatic_bulk_modulus_GPa": 44.9}, "ground_state": {"method": "r²SCAN", "program": "dft", "energy_above_hull_meV_per_atom": 54, "magnetic_order": "ferromagnetic", "kind_of_order_is_decided_in_this_method": false}, "notes_on_the_results": {"notes": ["With 2% less and more volume (steps of 0.02 in ln V), and the shape and atoms relaxed, in the same magnetic order, the pressure changes by +1.02 and −0.78 GPa, which is a bulk modulus of 44.9 GPa. Each 1% of volume changes a by 0.74%, b by −0.03% and c by 0.29%, and the angles too.", "The integral of the spin density's size, which is 0.09 μB per atom, changes by −0.11% when squeezed and by +0.10% when stretched, so d ln m/d ln V is 0.05. The net moment doesn't change.", "The remaining notes are on the crystal's structure and ground state.", "The magnetic order is undecided, since the lowest states are too close to rank with confidence.", "The ground state's Fermi level lies about 0.4 eV below a gap of about 2.1 eV, with 1 hole between them for every 12 atoms."]}, "run_times": {"this_property": ["r²SCAN relaxation in a fixed cell, 9 runs (12 atoms, 560 k-points, spin-polarised): from 28 s to 75 s (both of those: 4 steps) on 16 vCPUs, summing to 8.0 min."]}}